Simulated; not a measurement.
{"formula": "RbCaF3", "space_group": "Pm-3m", "property": "the elastic constants, and the bulk, shear and Young's moduli", "method": {"name": "small strains, starting from the crystal as relaxed in vdW-DF3-opt2", "program": "VASP 6.6.1", "run_in": "vdW-DF3-opt2", "as_run": ["VASP strained the relaxed crystal, in vdW-DF3-opt2."], "in_general": "The cell is strained slightly along each independent direction, its atoms are relaxed, and the elastic constants are read from the stresses, in the ground state's own method and magnetic order. The moduli are Hill's means for a dense polycrystal at 0 K. They say how a perfect crystal gives at first, and nothing of when it yields or breaks. Our DFT code, VASP or ABINIT gives the forces and stresses, and our own scripts fit the constants to them. Outside our DFT code they also relax the atoms, and they correct VASP's stress for its cutoff."}, "notes": ["VASP strained the relaxed crystal, in vdW-DF3-opt2."], "values": {"bulk_modulus_in_GPa": 54, "shear_modulus_in_GPa": 29, "Young's_modulus_in_GPa": 74}, "structure": {"cell": {"a": 4.446}, "sites": [["Rb", "1a", 0, 0, 0], ["Ca", "1b", 0.5, 0.5, 0.5], ["F", "3c", 0, 0.5, 0.5]], "relaxed_in": "vdW-DF3-opt2", "starting_structure": "a measured one from the Crystallography Open Database"}, "notes_on_the_results": {"notes": ["Elastic constants in GPa (atoms relaxed under strains of about 1%): C₁₁ = 118, C₁₂ = 21.6, C₄₄ = 20.8.", "A polycrystal, by Hill's mean: bulk modulus 53.8 GPa, shear modulus 29.3 GPa, Young's modulus 74.5 GPa, Poisson's ratio 0.27."]}, "run_times": {"this_calculation": ["The learned potential PET-OMat, finite-difference Hessian to precondition DFT's relaxation, 2 runs (5 atoms): 1 s each on 4 vCPUs (AMD EPYC).", "VASP, vdW-DF3-opt2 relaxation in a fixed cell for the elastic constants, 2 runs (5 atoms, 256 k-points, 1 step): 29 to 30 s each on 16 vCPUs (AMD EPYC).", "Together these used 16 vCPU-minutes."]}}